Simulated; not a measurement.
{"formula": "Ag2BeSnSe4", "space_group": "I-42m", "property": "infrared spectrum", "method": {"name": "r²SCAN+rVV10, from the harmonic vibrations at Γ and the Born charges, with the response to a field in r²SCAN", "program": "dft", "known_error": "In our tests of r²SCAN on 200 measured infrared and Raman lines of 41 crystals, half of the frequencies were within 1.6% and nine in ten within 7%, soft ones worst, but no intensity was compared with a measurement."}, "notes": ["By symmetry, the optical modes are 2A1 + 2B1, seen in Raman spectra alone; 4B2 + 6E, seen in both Raman and infrared spectra; and A2, seen in neither.", "Only a few kinds of bond are examined in naming a mode's motion, so it may also stretch others.", "The lines are at their harmonic, transverse frequencies. Stability away from Γ wasn't calculated. Intensities are areas, averaged over directions and for a mole of the formula as it's written. A relative one has the largest as 100, and is null where symmetry forbids the line. Brackets give the direction of the field that is absorbed. Only the main shares of the kinetic energy are given.", "The remaining notes are on the crystal's structure and ground state.", "The ground state's two gaps alone don't show whether spin–orbit coupling has inverted the bands.", "r²SCAN+rVV10 puts Cu's and Ag's filled d levels too high, so such a compound's gap is typically 0.6 to 1.1 eV too narrow, and can close."], "caution": "Some of these results are doubtful; see the notes after them.", "structure": {"cell": {"a": 5.52, "c": 12.643}, "sites": [["Ag", "4d", 0, 0.5, 0.25], ["Be", "2a", 0, 0, 0], ["Sn", "2b", 0, 0, 0.5], ["Se", "8i", 0.2254, 0.2254, 0.1116]], "relaxed_in": "r²SCAN+rVV10", "starting_structure": "a calculated one, made by putting other elements into a structure from the Materials Project or the Crystallography Open Database and relaxing it with the learned potential PET-OMat"}, "values": {"infrared_active_lines": 10, "strongest_line_cm-1": null}, "ground_state": {"method": "r²SCAN+rVV10", "program": "dft", "energy_above_hull_meV_per_atom": 54, "magnetic_order": "none"}, "notes_on_the_results": {"notes": ["In r²SCAN+rVV10 the least direct gap is only 0.16 eV, under our limit of 0.3 eV, below which the response to a field may not be converged. So the spectrum's numbers are only as calculated, and none but the number of lines counts as a value.", "The Born charges, as means over directions and each element's atoms, are 1.24 for Ag, 1.74 for Be, 3.04 for Sn and −1.82 for Se. A line's dipole needn't follow from the mean Born charges, since their principal values run from 1.28 to 1.98 for Be and from −2.69 to −1.14 for Se.", "The highest longitudinal wave lies at 506 cm⁻¹.", "Spin–orbit coupling may invert the bands, and these values, which leave it out, could then be far off."]}, "run_times": {"this_property": ["r²SCAN+rVV10 finite-difference Γ-point phonons with their ground state (8 atoms, 200 k-points): 94 s on 16 vCPUs (AMD EPYC).", "r²SCAN DFPT permittivity and Born charges with their ground state (8 atoms, 200 k-points, 600-point k-mesh for the density and further k-points of its own for the field's response): 4.6 min on 4 vCPUs (Intel Xeon Platinum 8375C).", "Together these used 43 vCPU-minutes."]}}